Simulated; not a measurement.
{"formula": "Pd2TiIn", "space_group": "Fm-3m", "property": "relaxed structure and ground state", "method": {"name": "PBE", "program": "VASP 6.6.1", "in_general": "The crystal is relaxed with density functional theory in VASP, a plane-wave PAW code, using PBE, a GGA functional, with spin. DFT starts from a learned potential's guess (PET-MAD or PET-OMat) where that lies near the starting structure, and from the starting structure too where the guess goes far. A few collinear magnetic orders are tried wherever a moment survives, and the relaxation keeps the starting symmetry unless such an order lowers it. All this is at 0 K, for perfectly ordered crystals, without zero-point energy, spin–orbit coupling, a Hubbard U or long-range dispersion forces. VASP gives the energies, forces and stresses, and our own optimiser moves the atoms and the cell, with the stress corrected for the finite cutoff."}, "structure": {"cell": {"a": 6.455}, "sites": [["Pd", "8c", 0.25, 0.25, 0.25], ["Ti", "4a", 0, 0, 0], ["In", "4b", 0.5, 0.5, 0.5]], "relaxed_in": "PBE", "starting_structure": "a calculated one from the Materials Cloud three-dimensional crystals database, as copied in the data set Massive Atomic Diversity", "before_relaxation": {"space_group": "Fm-3m", "cell": {"a": 6.359}, "sites": [["Pd", "8c", 0.25, 0.25, 0.25], ["Ti", "4a", 0, 0, 0], ["In", "4b", 0.5, 0.5, 0.5]]}}, "values": {"volume_Å3_per_atom": 16.81, "density_g_per_cm3": 9.27, "formation_energy_eV_per_atom": -0.569, "band_gap_eV": 0.0, "magnetic_order": "none"}, "notes_on_the_results": {"notes": ["Relaxed Pd₂TiIn: space group Fm-3m, 4 atoms in the primitive cell, 16.81 Å³ per atom, 9.27 g/cm³", "Neighbours: Pd has 4 In at 2.80 Å, 4 Ti at 2.80 Å and 6 Pd at 3.23 Å. Ti has 8 Pd at 2.80 Å and 6 In at 3.23 Å. In has 8 Pd at 2.80 Å and 6 Ti at 3.23 Å.", "Formation energy: −0.569 eV per atom, from fcc Pd (space group Fm-3m, ferromagnetic in PBE, unlike the real metal), hcp Ti (space group P6_3/mmc) and tetragonal In (space group I4/mmm).", "Magnetism: no moments. No lower state came from starting with parallel or opposed spins.", "Band gap (PBE): none, so it is a metal. The density of states at the Fermi level, averaged over about 0.1 eV, is 0.92 per eV per atom."]}, "run_times": {"this_calculation": ["VASP, PBE single point, 10 runs (light settings): from 10 s (4 atoms, 432 k-points) to 1.7 min (8 atoms, 216 k-points, spin-polarised) on 16 vCPUs, summing to 7.3 min.", "The learned potential PET-OMat, finite-difference Hessian to precondition DFT's relaxation, 2 runs (4 atoms): 7 s each on 4 vCPUs (Intel Xeon).", "VASP, PBE relaxation, 2 runs (4 atoms, 2 steps): 35 s (7×7×7 k-mesh) and 38 s (12×12×12 k-mesh) on 16 vCPUs.", "VASP, PBE single point with band energies (4 atoms, 9×9×9 k-mesh, bands at 72 k-points): 36 s on 16 vCPUs (Intel Xeon).", "Together these used 2.4 vCPU-hours."]}}